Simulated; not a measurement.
{"formula": "RbLiCrO4", "space_group": "P6_3", "property": "elastic stiffness", "method": {"name": "r²SCAN, from the stresses under strains of about 1% with the atoms relaxed, at 0 K", "program": "dft", "known_error": "In our tests of r²SCAN on semiconductors and insulators without moments, the bulk modulus was typically 6% from the measured one (167 crystals), and the shear modulus 4%, mostly too high (57)."}, "notes": ["The constants are the independent ones, in Voigt's notation, with x along a and y in the plane of a and b.", "The first three moduli are a polycrystal's, as Hill's means of Reuss's and Voigt's bounds, and they give the sound speeds and the Debye temperature. The hydrostatic bulk modulus is a single crystal's, in the limit of zero pressure. The minimum conductivity is Cahill's estimate of what vibrations alone would carry in the same solid fully disordered, at high temperature, and isn't the crystal's.", "An elastically stable crystal can still have unstable vibrations.", "The remaining notes are on the crystal's structure and ground state.", "In a chromate or an alkali metal's vanadate, the gap in r²SCAN can be too wide, as four were by 15 to 23% in our tests."], "values": {"bulk_modulus_GPa": 32.6, "shear_modulus_GPa": 16.3, "young_modulus_GPa": 42.0, "poisson_ratio": 0.29, "elastically_stable": true, "elastic_constants_GPa": {"C11": 46.4, "C12": 22.9, "C13": 22.6, "C33": 68.6, "C44": 21.0}, "density_g_per_cm3": 3.02, "hydrostatic_bulk_modulus_GPa": 32.1, "bulk_modulus_bounds_GPa": [32.1, 33.1], "shear_modulus_bounds_GPa": [15.7, 17.0], "universal_anisotropy_index": 0.44, "bulk_over_shear_modulus": 1.99, "young_moduli_along_x_y_z_GPa": [32.8, 32.8, 53.9], "linear_compressibilities_along_x_y_z_per_TPa": [12.3, 12.3, 6.46], "longitudinal_sound_speed_km_per_s": 4.24, "transverse_sound_speed_km_per_s": 2.33, "mean_sound_speed_km_per_s": 2.59, "debye_temperature_K": 304, "minimum_lattice_thermal_conductivity_W_per_m_K": 0.77}, "structure": {"cell": {"a": 5.363, "c": 9.194}, "sites": [["Rb", "2a", 0, 0, 0], ["Li", "2b", "1/3", "2/3", 0.1846], ["Cr", "2b", "1/3", "2/3", 0.7965], ["O", "2b", "1/3", "2/3", 0.9751], ["O", "6c", 0.0371, 0.384, 0.7396]], "relaxed_in": "r²SCAN", "starting_structure": "a calculated one from the Materials Project"}, "ground_state": {"method": "r²SCAN", "program": "dft", "energy_above_hull_meV_per_atom": 0, "magnetic_order": "none"}, "run_times": {"this_property": ["r²SCAN relaxation in a fixed cell for the elastic constants, 5 runs (14 atoms, 144 k-points): from 14 s (4 steps) to 29 s (5 steps) on 16 vCPUs (AMD EPYC), summing to 1.7 min."]}}